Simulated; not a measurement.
{"formula": "RuGe", "space_group": "P2_13", "property": "relaxed structure and ground state", "method": {"name": "RPBE", "program": "dft", "in_general": "The crystal is relaxed with density functional theory in a plane-wave PAW code, using RPBE, a GGA functional, with spin. DFT starts from a learned potential's guess (PET-MAD or PET-OMat) where that lies near the starting structure, and from the starting structure too where the guess goes far. A few collinear magnetic orders are tried wherever a moment survives, and the relaxation keeps the starting symmetry unless such an order lowers it. All this is at 0 K, for perfectly ordered crystals, without zero-point energy, spin–orbit coupling, a Hubbard U or long-range dispersion forces."}, "values": {"volume_Å3_per_atom": 14.89, "density_g_per_cm3": 9.68, "formation_energy_eV_per_atom": -0.242, "band_gap_eV": 0.12, "least_direct_gap_eV": 0.23, "magnetic_order": "none"}, "structure": {"cell": {"a": 4.921}, "sites": [["Ru", "4a", 0.3728, 0.3728, 0.3728], ["Ge", "4a", 0.6638, 0.6638, 0.6638]], "relaxed_in": "RPBE", "starting_structure": "a calculated one from the Materials Project", "before_relaxation": {"space_group": "P2_13", "cell": {"a": 4.857}, "sites": [["Ru", "4a", 0.3725, 0.3725, 0.3725], ["Ge", "4a", 0.664, 0.664, 0.664]]}}, "notes_on_the_results": {"notes": ["Relaxed RuGe: space group P2_13, 8 atoms in the primitive cell, 14.89 Å³ per atom, 9.68 g/cm³", "Neighbours: Ru has 7 Ge (1 at 2.48, 3 at 2.51 and 3 at 2.84 Å) and 6 Ru at 3.01 Å. Ge has 7 Ru (1 at 2.48, 3 at 2.51 and 3 at 2.84 Å). The shortest Ge–Ge distance is 3.06 Å.", "Formation energy: −0.242 eV per atom, from hcp Ru (space group P6_3/mmc) and Ge (space group Fd-3m).", "Magnetism: no moments survive from a start with parallel spins.", "Band gap (RPBE): 0.12 eV, indirect, from a point near k = (0.21, 0, 0) to a point near k = (0.26, 0.24, 0). The least direct gap is 0.23 eV, at a point near k = (0.27, 0.16, 0). Here k is in the reciprocal axes of the conventional cell."]}, "run_times": {"this_calculation": ["RPBE single point, 4 runs (8 atoms): from 3 s (5×5×5 k-mesh, light settings) to 6 s (432 k-points) on 4 vCPUs (AMD EPYC), summing to 18 s.", "RPBE relaxation (8 atoms, 250 k-points, 5 steps): 7 s on 4 vCPUs (AMD EPYC).", "RPBE single point with band energies, 3 runs (8 atoms, 250 k-points): from 5 s (bands at 37 k-points) to 8 s (bands at 71 k-points) on 4 vCPUs (AMD EPYC), summing to 18 s.", "Together these used 2.9 vCPU-minutes."]}}